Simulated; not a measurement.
{"formula": "NdMn2Si2", "space_group": "I4/mmm", "property": "electric field gradients and quadrupole couplings", "method": {"name": "r²SCAN", "program": "our DFT code", "known_error": "In our tests on 74 crystals, none a known magnet or with a U, 83 quadrupole couplings lay typically 10% from the measured ones, but small ones can be far off, and in four salts with nearly degenerate d orbitals Fe's Mössbauer splittings were mostly 1.6 to 3 times too large."}, "notes": ["The gradients are for atoms at rest. Vzz is the tensor's principal value of largest size. A coupling is the size of eQVzz/h, for the isotope's tabulated quadrupole moment Q (Stone, IAEA, INDC(NDS)-0833, 2021).", "The gradients are those of the magnetic state, whose order, uneven filling of the orbitals or slight distortion can give a site a gradient or an asymmetry that the structure's symmetry forbids. Where it makes a site's atoms differ, the largest is given. An NQR line leaves out the hyperfine field of that order, which would split it.", "In our tests on five metals of lanthanides with 4f in the core, each relaxed in both codes, our DFT code's and VASP's gradients at atoms other than the lanthanide and Pt differed by up to a quarter, and small ones and their asymmetries by more.", "Any hyperfine field from the 4f moments of Nd is left out.", "The remaining notes are on the crystal's structure and ground state.", "Nd is calculated as trivalent, with its 4f electrons held in the core, so their moment and levels are left out. Its PAW file is pslibrary's, regenerated with an added f projector that was set by agreement with VASP.", "r²SCAN can give a metal moments that are too large, or that the real one lacks, and can choose the wrong order.", "r²SCAN's large moments on Mn made several metals' volumes over 5% too large in our tests."], "caution": "Some of these results are doubtful; see the notes after them.", "structure": {"cell": {"a": 4.123, "c": 10.457}, "sites": [["Nd", "2a", 0, 0, 0], ["Mn", "4d", 0, 0.5, 0.25], ["Si", "4e", 0, 0, 0.3826]], "relaxed_in": "r²SCAN", "starting_structure": "a measured one from the Crystallography Open Database"}, "values": {"sites": {"Nd": {"Vzz_1e21_V_per_m2": null}, "Mn": {"Vzz_1e21_V_per_m2": -0.03}, "Si": {"Vzz_1e21_V_per_m2": 2.69, "asymmetry": 0.0}}}, "ground_state": {"method": "r²SCAN", "program": "our DFT code", "energy_above_hull_meV_per_atom": 0, "magnetic_order_without_4f_moments": "antiferromagnetic"}, "notes_on_the_results": {"notes": ["In 10²¹ V/m², Vzz comes out as −0.98 (asymmetry 0.00) at Nd. That isn't given as a value, since the 4f electrons are frozen as a round shell, which leaves out their own gradient.", "By Löwdin's projections, Mn's d orbitals hold 5.65 electrons, and dxy + dx²−y² − (dxz + dyz)/2 − dz² is −0.05, with z along the axis of Vzz. These counts move charge from anions to cations, so they compare only between sites with like neighbours, and to about 0.03 electron. A positive imbalance makes Vzz more positive, but uneven p orbitals, which aren't counted, often outweigh it.", "At Si, a coarser mesh of k-points may change the gradient by up to a quarter, or by 0.04 × 10²¹ V/m² where it is small.", "At Mn the asymmetry comes out as 0.00, with Vzz along c, and 55Mn's coupling and highest NQR line as 0.235 and 0.07 MHz. Only Vzz is given as a value, and it shows only that the gradient is near zero, since in a metal so small a one may be mostly the k-mesh's noise."]}, "run_times": {"this_property": ["Our DFT code, r²SCAN single point with electric field gradients (5 atoms, 4,608 k-points, spin-polarised): 25 s on 16 vCPUs (AMD EPYC).", "Our DFT code, r²SCAN single point with electric field gradients (5 atoms, 2,048 k-points, spin-polarised): 58 s on 4 vCPUs (AMD EPYC).", "Our DFT code, r²SCAN single point (5 atoms, 1,568 k-points, spin-polarised): 32 s on 4 vCPUs (AMD EPYC).", "Together these used 13 vCPU-minutes."]}}